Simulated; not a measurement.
{"reaction": "Ba(guan)2 → Ba(guan) + guan", "what": "Loss of guan from bis(N,N'-diisopropyl-2-dimethylamidoguanidinato)barium as a radical, in the gas", "ligands": {"guan": "N,N'-diisopropyl-2-dimethylamidoguanidinato"}, "about": "Each species is calculated as one uncharged molecule in vacuum, in its lowest form found, whatever its form in a real solid, liquid or vapour. Molecules are chosen to fill series, and some have never been made.", "series": ["Loss of guan from M(guan)2 as a radical, in the gas", "Loss of X from BaX2 as a radical, in the gas"], "method": {"program": "The DFT code, in Gaussian basis sets, with all electrons and scalar relativity (X2C).", "structures": "Shapes, conformers and spins were searched with the learned potential OrbMol-v2. The lowest few of each spin were then relaxed in PBE0-D3(BJ), which also gave the harmonic vibrations. That used x2c-TZVPPall on C and H, and the energies' basis on other atoms.", "energies": "Single points on those structures, each with a search for lower electronic states, in x2c-TZVPPall (quadruple zeta from K on) with added diffuse functions, and with no counterpoise correction. Open shells are unrestricted, and so is a singlet where that lowers it. Each species has the spin that is lowest in ωB97M-V, which is the main method. ωB97M(2) is a double hybrid.", "thermal_terms": "An ideal gas at 1 bar, of rigid rotors with PBE0-D3(BJ)'s unscaled harmonic vibrations. The entropy of modes under about 100 cm⁻¹ is damped by Grimme's formula. Only one conformer counts, so entropies and free energies of floppy molecules are rough. All the methods share these terms, and the spin–orbit shift.", "charges_and_bond_orders": "Intrinsic charges and spin populations come from the DFT code's own form of intrinsic atomic orbitals, and bond orders are Wiberg–Mayer indices in similar orbitals.", "spin_orbit_coupling": "Its shift is that of self-consistent two-component PBE0, in a triple-zeta basis with spin–orbit core potentials on heavy atoms. A light degenerate radical has its first-order lowering instead, and a free F, Cl or Br atom has its hydride's shift plus that lowering (an atom's from the DFT code's built-in PBE atom)."}, "check_against_measurements": "This reaction counts as unchecked, as the check had too few cases like it. On 36 measured main-group bond enthalpies (nearly all to H, halogens or alkyls, and none of them to Ga or In), ωB97M-V is off by a mean of 10 kJ/mol (3.1%), and passes the marks that were set beforehand.", "check_of_the_search": "Of 139 random reactions that were searched again, with 2.5 times the effort and other random starts, 0 of 263 species and 2 of 32 saddles came out over 4 kJ/mol lower. The largest fall in a barrier was 41 kJ/mol (13%). The reaction enthalpies moved by a mean of 0.1 kJ/mol (0.04%). That leaves out 1 whose repeat hadn't ended.", "products_less_reactants": {"enthalpy_at_298_K_kJ_per_mol": {"ωB97M-V": 393.6, "PBE0-D3(BJ)": 366.5, "r²SCAN-D4": 355.9, "ωB97M(2)": 378.8}, "agreement": "The 4 values agree on its sign. They span 38 kJ/mol, or 10% of ωB97M-V's.", "its_parts_kJ_per_mol": {"ωB97M-V electronic energy": 399.3, "spin–orbit shift": 0.3, "PBE0-D3(BJ) zero-point energy": -4.4, "heating to 298 K": -1.5}, "PBE0-D3(BJ)_entropy_at_298_K_J_per_mol_K": 209, "ωB97M-V_Gibbs_energy_at_1_bar_kJ_per_mol": {"298 K": 331, "500 K": 286, "700 K": 241}, "D3(BJ)_dispersion's_part_of_PBE0's_value_kJ_per_mol": 36.6}, "the_broken_bond_in_PBE0-D3(BJ)": {"ligand": "guan", "binds": "by 2 of its 2 possible donor atoms", "distances_Å": {"Ba–N": [2.608, 2.665]}, "sum_of_those_bonds'_orders": 0.35, "ligand's_intrinsic_charge_e": -0.91, "ligand's_Bader_charge_e": -0.79, "electronic_energy_to_part_the_unrelaxed_fragments_kJ_per_mol": 438, "their_relaxation_afterwards_kJ_per_mol": {"the rest": -6, "the ligand": -62}}, "ceilings_on_the_rate": {"method": "A rough ceiling, as no path was searched: the equilibrium constant, times the rate at which the two products would rejoin if every collision of hard spheres 5 Å across did so, and at most kT/h. A barrier to rejoining, a change of spin or the need to line up makes the real rate lower, perhaps by powers of ten. It's the forward rate alone, in the high-pressure limit, so a small molecule at a reactor's pressure can be far slower, and a surface far faster. The rates aren't checked against measurements, and an error of 10 kJ/mol changes one 8-fold at 300 °C. The methods share their entropies, whose error can be tenfold too, and isn't in the spread.", "200 °C": {"log10_of_the_rate_per_s": {"ωB97M-V": -22.7, "PBE0-D3(BJ)": -19.7, "r²SCAN-D4": -18.5, "ωB97M(2)": -21.1}, "spread_across_methods_in_powers_of_ten": 4.2, "in_ωB97M-V": {"set_by": "the products' parting", "ΔH_kJ_per_mol": 391, "log10_of_the_prefactor_of_exp(−ΔH/RT)_per_s": 20.5}}, "300 °C": {"log10_of_the_rate_per_s": {"ωB97M-V": -15.1, "PBE0-D3(BJ)": -12.6, "r²SCAN-D4": -11.6, "ωB97M(2)": -13.7}, "spread_across_methods_in_powers_of_ten": 3.4, "in_ωB97M-V": {"set_by": "the products' parting", "ΔH_kJ_per_mol": 390, "log10_of_the_prefactor_of_exp(−ΔH/RT)_per_s": 20.5}}, "400 °C": {"log10_of_the_rate_per_s": {"ωB97M-V": -9.7, "PBE0-D3(BJ)": -7.6, "r²SCAN-D4": -6.8, "ωB97M(2)": -8.6}, "spread_across_methods_in_powers_of_ten": 2.9, "in_ωB97M-V": {"set_by": "the products' parting", "ΔH_kJ_per_mol": 389, "log10_of_the_prefactor_of_exp(−ΔH/RT)_per_s": 20.4}}}, "species": [{"species": "Ba(guan)2", "name": "bis(N,N'-diisopropyl-2-dimethylamidoguanidinato)barium", "formula": "C18H40BaN6", "spin": "singlet", "starts_relaxed": {"by the learned potential": 48, "by DFT, until clearly higher": 3}, "in_PBE0-D3(BJ)": {"bonds_to_the_centre": [{"ligand": "guan", "count": 1, "binds": "by 2 of its 2 possible donor atoms", "distances_Å": {"Ba–N": [2.608, 2.665]}, "sum_of_those_bonds'_orders": 0.35, "ligand's_intrinsic_charge_e": -0.91}, {"ligand": "guan", "count": 1, "binds": "by 2 of its 2 possible donor atoms", "distances_Å": {"Ba–N": [2.62, 2.629]}, "sum_of_those_bonds'_orders": 0.35, "ligand's_intrinsic_charge_e": -0.91}], "angles_degrees": {"N–Ba–N": [51, 101, 102, 112, 135]}, "centre's_charge_e": {"intrinsic": 1.82, "Bader": 1.57}, "dipole_moment_D": 2.4, "highest_filled_level_eV": -5.17, "orbital_gap_eV": 4.49, "zero_point_energy_kJ_per_mol": 1514.2, "entropy_at_298_K_J_per_mol_K": 856, "strongest_harmonic_infrared_bands_[cm⁻¹,km/mol]": [[1068, 231], [1432, 371], [1546, 1530], [3026, 231], [3111, 266]], "atoms_Å": "Ba 0.000 0.000 0.000; C -2.444 -3.548 -0.387; C -2.514 -2.403 -1.393; C -3.562 -1.393 -0.954; N -1.245 -1.715 -1.520; C -0.161 -2.348 -1.965; N -0.260 -3.422 -2.852; C -1.181 -3.426 -3.949; C 0.518 -4.614 -2.681; N 1.021 -1.926 -1.534; C 2.212 -2.102 -2.330; C 3.339 -2.701 -1.502; C 2.647 -0.753 -2.901; H -3.406 -4.062 -0.309; H -1.688 -4.280 -0.675; H -2.181 -3.160 0.600; H -2.854 -2.824 -2.347; H -4.550 -1.852 -0.883; H -3.304 -0.992 0.030; H -3.619 -0.563 -1.662; H -0.651 -3.666 -4.880; H -1.988 -4.162 -3.829; H -1.625 -2.438 -4.059; H -0.140 -5.489 -2.590; H 1.201 -4.800 -3.520; H 1.106 -4.538 -1.769; H 2.025 -2.760 -3.187; H 4.244 -2.836 -2.098; H 3.582 -2.043 -0.663; H 3.053 -3.667 -1.084; H 3.541 -0.845 -3.524; H 1.850 -0.317 -3.508; H 2.885 -0.056 -2.090; C 0.594 -3.354 2.027; C 1.107 -2.145 2.803; C 2.590 -1.935 2.547; N 0.402 -0.936 2.423; C -0.840 -0.704 2.840; N -1.314 -1.279 4.020; C -2.672 -1.716 4.152; C -0.555 -1.223 5.236; N -1.603 0.068 2.072; C -2.693 0.863 2.591; C -3.162 1.790 1.477; C -2.305 1.692 3.812; H -0.465 -3.520 2.233; H 1.139 -4.261 2.302; H 0.715 -3.198 0.950; H 0.993 -2.376 3.868; H 3.172 -2.815 2.830; H 2.767 -1.749 1.484; H 2.960 -1.076 3.109; H -2.697 -2.677 4.676; H -3.109 -1.859 3.165; H -3.303 -1.014 4.717; H -1.107 -0.665 6.006; H 0.387 -0.708 5.058; H -0.340 -2.220 5.642; H -3.561 0.248 2.869; H -3.448 1.222 0.591; H -4.022 2.386 1.791; H -2.360 2.484 1.202; H -1.452 2.332 3.571; H -2.022 1.062 4.655; H -3.134 2.330 4.129"}}, {"species": "Ba(guan)", "name": "(N,N'-diisopropyl-2-dimethylamidoguanidinato)barium", "formula": "C9H20BaN3", "spin": "doublet", "⟨S²⟩_in_ωB97M-V": 0.751, "starts_relaxed": {"by the learned potential": 32, "by DFT, until clearly higher": 2}, "in_PBE0-D3(BJ)": {"bonds_to_the_centre": [{"ligand": "guan", "count": 1, "binds": "by 2 of its 2 possible donor atoms", "distances_Å": {"Ba–N": [2.549, 2.554]}, "sum_of_those_bonds'_orders": 0.39, "ligand's_intrinsic_charge_e": -0.97}], "angles_degrees": {"N–Ba–N": [53]}, "centre's_charge_e": {"intrinsic": 0.97, "Bader": 0.81}, "centre's_intrinsic_spin_population": 0.94, "dipole_moment_D": 2.57, "highest_filled_level_eV": -2.77, "orbital_gap_eV": 1.68, "zero_point_energy_kJ_per_mol": 757.3, "entropy_at_298_K_J_per_mol_K": 552, "strongest_harmonic_infrared_bands_[cm⁻¹,km/mol]": [[1214, 158], [1437, 196], [1523, 336], [1553, 300], [3001, 145]], "atoms_Å": "Ba 0.000 0.000 0.000; C -1.778 2.934 -2.712; C -2.503 1.722 -2.134; C -2.349 0.524 -3.058; N -1.997 1.351 -0.828; C -2.021 2.195 0.204; N -2.967 3.203 0.290; C -2.660 4.496 0.831; C -4.345 2.975 -0.046; N -1.084 2.016 1.134; C -1.261 2.416 2.516; C -2.534 1.852 3.138; C -0.044 1.945 3.296; H -1.892 3.805 -2.065; H -2.166 3.189 -3.701; H -0.710 2.722 -2.809; H -3.573 1.962 -2.108; H -1.291 0.272 -3.190; H -2.859 -0.350 -2.647; H -2.761 0.731 -4.048; H -3.096 5.269 0.190; H -3.054 4.644 1.846; H -1.582 4.643 0.848; H -4.984 3.285 0.789; H -4.662 3.534 -0.935; H -4.512 1.914 -0.219; H -1.295 3.508 2.622; H -2.616 2.143 4.188; H -2.525 0.760 3.086; H -3.425 2.205 2.617; H 0.875 2.335 2.853; H 0.013 0.850 3.300; H -0.089 2.272 4.337"}}, {"species": "guan", "name": "the neutral radical of the N,N'-diisopropyl-2-dimethylamidoguanidinato ligand", "formula": "C9H20N3", "smiles": "CC(C)[N]C(=NC(C)C)N(C)C", "spin": "doublet", "⟨S²⟩_in_ωB97M-V": 0.786}], "run_times": ["search over shapes, conformers and spins, with the learned potential OrbMol-v2, 3 runs (32 to 65 atoms): 95 to 508 s each on 4 vCPUs (AMD EPYC, Intel Xeon).", "PBE0-D3(BJ) relaxations and vibrations, in the DFT code (65 atoms): 116 s on one H200.", "single points in four functionals, with PBE0's charges and bond orders, in the DFT code (65 atoms): 49 s on one H200.", "PBE0-D3(BJ) relaxations and vibrations, in the DFT code, 2 runs (32 to 33 atoms): 231 to 1,092 s each on 16 vCPUs (AMD EPYC).", "single points in four functionals, with PBE0's charges and bond orders, in the DFT code, 2 runs (32 to 33 atoms): 90 to 895 s each on 16 vCPUs (AMD EPYC).", "PBE0 single points without and with spin–orbit coupling, in the DFT code (65 atoms): 46 s on 32 vCPUs (AMD EPYC).", "PBE0 single points without and with spin–orbit coupling, in the DFT code (33 atoms): 288 s on 16 vCPUs (AMD EPYC).", "PBE0 single points without and with spin–orbit coupling, in the DFT code (32 atoms): 229 s on 8 vCPUs (AMD EPYC).", "PBE0-D3(BJ) single points of the two unrelaxed fragments, in the DFT code (33 atoms): 68 s on 16 vCPUs (AMD EPYC)."]}